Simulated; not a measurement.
{"formula": "ScPdAl3", "space_group": "Pnma", "property": "plasma frequency and Fermi velocity", "method": {"name": "r²SCAN", "program": "The DFT code and BoltzTraP2 26.3.1", "known_error": "In our tests on 28 metals, its plasma frequencies missed the measured ones by 13% in the median and were mostly too high, most of all in the magnets Fe and FeSn, at 1.7 and 2.6 times the measured."}, "notes": ["BoltzTraP2 interpolated the bands from 276 irreducible k-points. The sums over the Fermi surface are at 300 K, without spin–orbit coupling. The plasma frequency is Drude's, unscreened. All electrons are taken to have one mean free path λ, which isn't calculated. Correlations that make electrons heavier are left out."], "structure": {"cell": {"a": 8.188, "b": 4.031, "c": 10.657}, "sites": [["Sc", "4c", 0.1843, 0.25, 0.0084], ["Pd", "4c", 0.1129, 0.25, 0.36], ["Al", "4c", 0.0648, 0.25, 0.5903], ["Al", "4c", 0.3575, 0.25, 0.7108], ["Al", "4c", 0.3985, 0.25, 0.2995]], "relaxed_in": "r²SCAN", "starting_structure": "a calculated one from the Alexandria database"}, "values": {"plasma_frequency_eV": 3.7, "rms_fermi_velocity_1e5_m_per_s": 4.53, "resistivity_times_mean_free_path_1e-16_ohm_m2": 17.1, "lowest_plasma_frequency_eV": 2.25, "highest_plasma_frequency_eV": 5.18, "resistivity_times_mean_free_path_along_best_axis_1e-16_ohm_m2": 9.16, "resistivity_times_mean_free_path_along_worst_axis_1e-16_ohm_m2": 40.3}, "ground_state": {"method": "r²SCAN", "program": "dft", "energy_above_hull_meV_per_atom": 86, "magnetic_order": "none"}, "notes_on_the_results": {"notes": ["The plasma frequency is 5.18 eV along b, 3.05 along a and 2.25 along c, with a root mean square of 3.70. On their own k-mesh, these sums have 0.45 states per eV and atom at the Fermi level.", "The resistivity times λ is 9.16 × 10⁻¹⁶ Ω m² along b, 24.4 along a and 40.3 along c, with a harmonic mean of 17.1."]}, "run_times": {"this_property": ["r²SCAN single point with band energies, 5 runs (20 atoms, 120 k-points): from 10 s (bands at 46 k-points) to 21 s (bands at 320 k-points) on 16 vCPUs (AMD EPYC), summing to 78 s.", "BoltzTraP2, band interpolation and Boltzmann transport, 3 runs (20 atoms, 11 bands): from 3 s (46 irreducible k-points) to 3 s (276 irreducible k-points) on 4 vCPUs (AMD EPYC), summing to 9 s.", "Together these used 21 vCPU-minutes."]}}